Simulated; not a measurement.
{"series": "Capture at the levels of Cu_Si in 3C-SiC", "what_changes": "the charge", "about": "These values are gathered from the members' own records, and the series may have further members that aren't given here. A pair of members is compared in the methods that have both. The methods disagree on it if two put it in opposite orders, each by more than any stated margin, and it's otherwise too close to tell if one is within that margin. Signs are counted likewise. A percentage is null where the mean size is within the margin. Agreement between methods doesn't show that they're right.", "quantities": [{"quantity": "the level above the valence band, in eV", "methods_and_checks": ["DFT, in supercells of 120 to 224 sites, with the screened hybrid HSE06, r²SCAN with 1/ε∞ of exact exchange (DD-r²SCAN), the middle-range hybrid HISS and plain r²SCAN. Each has its own band edges and its own curves, along the line between the two charges' minima. A small v is a vacancy. HSE06's levels passed their lab check, missing 55 measured ones, mostly in Si, Ge and GaN, by 0.13 eV on average (10% of the gap), while HISS's and r²SCAN's failed it. HSE06's differences within a host missed by 0.14 eV, nearly their own mean size, its only three in oxides were about 0.4 eV too shallow, and no gate oxide or silicon nitride was checked."], "members": [{"member": "(+1/0)", "note": "Its own record has further notes.", "HSE06": 0.17, "DD-r²SCAN": 0.28, "HISS": 0.26, "r²SCAN": 0.06}, {"member": "(0/-1)", "note": "Its own record has further notes.", "HSE06": 1.36, "DD-r²SCAN": 1.52, "HISS": 1.64, "r²SCAN": 1.08}, {"member": "(-1/-2)", "note": "Its own record has further notes.", "HSE06": 1.93, "DD-r²SCAN": 2.13, "HISS": 2.18, "r²SCAN": 1.68}], "agreement": {"margin": 0.03, "all methods": {"on_each_member's_sign": {"agree": 3, "disagree": 0}, "on_each_pair's_order": {"agree": 3, "disagree": 0}}, "DD-r²SCAN against HSE06": {"on_each_member's_sign": {"agree": 3, "disagree": 0}, "on_each_pair's_order": {"agree": 3, "disagree": 0}, "mean_difference": 0.157, "mean_absolute_difference_as_percent_of_the_mean_size": 13.6, "mean_absolute_difference_in_changes_between_members_as_percent_of_their_mean_size": 5.1}, "HISS against HSE06": {"on_each_member's_sign": {"agree": 3, "disagree": 0}, "on_each_pair's_order": {"agree": 3, "disagree": 0}, "mean_difference": 0.207, "mean_absolute_difference_as_percent_of_the_mean_size": 17.9, "mean_absolute_difference_in_changes_between_members_as_percent_of_their_mean_size": 10.8}, "r²SCAN against HSE06": {"on_each_member's_sign": {"agree": 3, "disagree": 0}, "on_each_pair's_order": {"agree": 3, "disagree": 0}, "mean_difference": -0.213, "mean_absolute_difference_as_percent_of_the_mean_size": 18.5, "mean_absolute_difference_in_changes_between_members_as_percent_of_their_mean_size": 9.7}}}, {"quantity": "the mean of the two charges' relaxation energies, in eV", "methods_and_checks": ["DFT, in supercells of 120 to 224 sites, with the screened hybrid HSE06, r²SCAN with 1/ε∞ of exact exchange (DD-r²SCAN), the middle-range hybrid HISS and plain r²SCAN. Each has its own band edges and its own curves, along the line between the two charges' minima. A small v is a vacancy. These missed their lab check: 20 in HSE06, mostly in GaN, were too large by 0.17 eV on average (53% of their mean), as an offset and not a factor, though changes within a host were good to 28%."], "members": [{"member": "(+1/0)", "note": "Its own record has further notes.", "HSE06": 0.2, "DD-r²SCAN": 0.2, "HISS": 0.23, "r²SCAN": 0.14}, {"member": "(0/-1)", "note": "Its own record has further notes.", "HSE06": 0.26, "DD-r²SCAN": 0.27, "HISS": 0.3, "r²SCAN": 0.24}, {"member": "(-1/-2)", "note": "Its own record has further notes.", "HSE06": 0.27, "DD-r²SCAN": 0.27, "HISS": 0.3, "r²SCAN": 0.24}], "agreement": {"margin": 0.03, "all methods": {"on_each_member's_sign": {"agree": 3, "disagree": 0}, "on_each_pair's_order": {"disagree": 0}}, "DD-r²SCAN against HSE06": {"on_each_member's_sign": {"agree": 3, "disagree": 0}, "on_each_pair's_order": {"disagree": 0}, "mean_difference": 0.00333, "mean_absolute_difference_as_percent_of_the_mean_size": 1.4, "mean_absolute_difference_in_changes_between_members_as_percent_of_their_mean_size": 14.3}, "HISS against HSE06": {"on_each_member's_sign": {"agree": 3, "disagree": 0}, "on_each_pair's_order": {"disagree": 0}, "mean_difference": 0.0333, "mean_absolute_difference_as_percent_of_the_mean_size": 13.7, "mean_absolute_difference_in_changes_between_members_as_percent_of_their_mean_size": 14.3}, "r²SCAN against HSE06": {"on_each_member's_sign": {"agree": 3, "disagree": 0}, "on_each_pair's_order": {"disagree": 0}, "mean_difference": -0.0367, "mean_absolute_difference_as_percent_of_the_mean_size": 15.1, "mean_absolute_difference_in_changes_between_members_as_percent_of_their_mean_size": 57.1}}}, {"quantity": "the classical barrier to capturing an electron, in eV, where the level is in the gap and the curves give one under 2.5", "methods_and_checks": ["DFT, in supercells of 120 to 224 sites, with the screened hybrid HSE06, r²SCAN with 1/ε∞ of exact exchange (DD-r²SCAN), the middle-range hybrid HISS and plain r²SCAN. Each has its own band edges and its own curves, along the line between the two charges' minima. A small v is a vacancy. These missed their lab check: half of 16 in HSE06 were 0.12 to 2.3 eV where the measured activation energy is under 0.09, so a high one doesn't show that the real capture is slow."], "members": [{"member": "(+1/0)", "note": "Its own record has further notes. HSE06's is over 2.5."}, {"member": "(0/-1)", "note": "Its own record has further notes. HSE06's, DD-r²SCAN's, HISS's and r²SCAN's rest on an extended curve."}, {"member": "(-1/-2)", "note": "Its own record has further notes. HSE06's, DD-r²SCAN's and HISS's rest on an extended curve.", "HSE06": 0.0, "DD-r²SCAN": 0.04, "HISS": 0.06, "r²SCAN": 0.04}]}, {"quantity": "the classical barrier to capturing a hole, in eV, where the level is in the gap and the curves give one under 2.5", "methods_and_checks": ["DFT, in supercells of 120 to 224 sites, with the screened hybrid HSE06, r²SCAN with 1/ε∞ of exact exchange (DD-r²SCAN), the middle-range hybrid HISS and plain r²SCAN. Each has its own band edges and its own curves, along the line between the two charges' minima. A small v is a vacancy. These missed their lab check: half of 16 in HSE06 were 0.12 to 2.3 eV where the measured activation energy is under 0.09, so a high one doesn't show that the real capture is slow."], "members": [{"member": "(+1/0)", "note": "Its own record has further notes. DD-r²SCAN's rests on an extended curve.", "HSE06": 0.0, "DD-r²SCAN": 0.01, "HISS": 0.0, "r²SCAN": 0.01}, {"member": "(0/-1)", "note": "Its own record has further notes. HSE06's and DD-r²SCAN's rest on an extended curve."}, {"member": "(-1/-2)", "note": "Its own record has further notes. HSE06's is over 2.5. r²SCAN's rests on an extended curve."}]}]}